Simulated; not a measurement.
{"film": "amorphous Na₂Si₂O₅", "gas": "H₂O", "bond": "Si–O", "reaction": "Si–O + H₂O → Si–OH + H–O", "method": "Plane-wave PAW DFT in VASP 6.6.1, at Γ, in fixed periodic cells with one molecule and no spin. The learned potential PET-MAD, with D3(BJ), proposed paths from each bond's roomiest sides, chose the bonds that DFT repeats, and chose the optimiser's steps. r²SCAN+rVV10 converged every minimum and saddle on its own forces at 400 eV, and relaxed down both sides of each saddle. Vibrations, and the energies that an outcome or a doubt quotes, are also at those settings. The other energies are single points at those structures, at 600 eV and with harder PAW datasets for most non-metals, in r²SCAN+rVV10, r²SCAN, rev-vdW-DF2 and PBE0-D3(BJ), of which the last three may prefer other structures. The top and the products were also tried as a triplet and with opposed spins, in r²SCAN+rVV10.", "cells": "The film is modelled by 6 periodic cells, with no surface, which were chosen from 8 for a low energy, a wide gap and few dangling bonds. First the learned potential PET-MAD-S 1.6 quenched them from the melt at a median of about 70 K/ps, with springs to keep hot anions from pairing. r²SCAN, in an earlier build of our DFT code, then aged each by keeping whichever of over 100 local disturbances lowered it, and r²SCAN+rVV10 relaxed it to zero stress. This record uses 3 of them, with their atoms relaxed again in VASP.", "atoms_in_a_cell": {"Na": 24, "O": 60, "Si": 24}, "check_against_measurements": "These reactions missed our check against the literature, which is thin, and covers only H₂O and H₂ at Si–O, Ge–O, Si–Si and Si–N. With zero-point energies, r²SCAN+rVV10's lowest energies of reaction were 0.5 to 1.6 eV under four measured enthalpies, in silica, a sodium silicate and amorphous silicon, with one sign right. That mean error of 1.1 eV, or 530% of their size, misses both our first mark of 35% and the looser 0.3 eV that replaced it. Looking afterwards, we found each measured value between our lowest and typical ones, so these quickly made cells' most strained bonds are probably weaker than those that such measurements see. Only two of three measured orders were right, as H₂ came out harder to free from silicon than from its nitride. Two barriers met their mark of 25% on average, which says little: H₂'s release from silicon was 36% too high, and SiO₂'s typical barrier for H₂O matched a value that a model only extrapolates from the growth of cracks.", "known_errors": "In 14 such reactions of small molecules, all four functionals put the top too low against CCSD(T), by 0.16 to 0.23 eV on average (12 to 18%). So their agreement doesn't bound the error, and a rate may be 10³ to 10⁴ times too high at 25 °C, though tunnelling would raise the true one. Their energies of reaction were 0.03 to 0.05 eV off (4 to 8%). At 26 bonds in films, none of them a sulphide or selenide, our second DFT code agreed in r²SCAN+rVV10 to about 0.01 eV (1 to 2%). So did a 2×2×2 mesh, but for In₂O₃ and silicon's Si–Si, where it was 0.05 to 0.08 eV higher (3 to 13%). The search can miss the molecule's lowest pose near a bond, which leaves a barrier too low. The rest is by the learned potential. In a cell twice as wide, tops moved by 0.05 eV on average (3%) and products by 0.08 eV (13%), mostly down. The choice of random bonds leaves a typical value unsure by about 0.2 eV (11% of a top, and 27% of an energy of reaction), and a lowest value depends on these cells' few most strained bonds. The search is less sure in a film with a metal. In three of six such cases, twice the effort found a top or products 0.3 to 0.4 eV lower (about half the lowest values' mean size). It moved medians by up to 0.4 eV (45% of their mean size) for H₂O, and by up to 1.9 eV (160%) for HBr in Al₂O₃, so a large molecule's typical values in a dense film mean little.", "definitions": "The molecule H–Y splits across one of the film's bonds M–X, to give M–Y and X–H. Here M is Si, X is O, and Y is the molecule's O. In a silicate X may have no second Si, so that the reaction there cuts no bridge between two Si. Energies over the free gas include the strain of making room in a cell of fixed volume, which a surface would spare, and which can outweigh the bonds' own energies in a dense film or for a large molecule. The molecule reacts alone, inside the film. A second molecule, a surface, a charge or a radical can lower the barrier greatly. Other reactions, as where H goes to an atom that isn't bonded to M, weren't searched, and may be easier or end lower. These products too may lie lower once they have moved further apart. The top is the path's highest saddle, and the barrier counts from the lowest minimum found before it, which is usually the intact molecule near the bond or bound to M. Its way through the film to that minimum isn't included, and may be the slower step. The potential also proposed other forms of the molecule and of the products near the path's two ends, and the ways between those and the path weren't followed. The energy of reaction is that of the products' lowest form found. Where the film relaxed lower once the gas was taken away, energies count from that. Rates are for one bond, by harmonic transition-state theory, with no tunnelling or back reaction. Only the molecule, M, X and X's own H vibrate, none more softly than 60 cm⁻¹. A prefactor goes with the barrier as given, and so holds the zero-point term. The rate at 1 bar is the rate once there times the chance that a molecule is there, in equilibrium with an ideal gas, and free energies have each gas at 1 bar. The film needn't last at these temperatures.", "search": "The cells have 288 such bonds. The potential searched 24 at random, and 24 more whose tops or products were their cell's lowest in a quicker look at the rest. At the random ones it found a saddle at 21, other bonds reacting too or instead at 2 and no path at 1. Those counts aren't DFT's.", "summary_eV": {"the lowest top over the free gas": {"r²SCAN+rVV10": -0.06, "r²SCAN": 0.16, "rev-vdW-DF2": 0.13, "PBE0-D3(BJ)": 0.08, "note": "M and X stay bonded."}, "the barrier at the bond with the lowest top": {"r²SCAN+rVV10": 0.71, "r²SCAN": 0.71, "rev-vdW-DF2": 0.66, "PBE0-D3(BJ)": 0.72, "note": "M and X stay bonded."}, "the lowest energy of reaction": {"r²SCAN+rVV10": -1.45, "r²SCAN": -1.24, "rev-vdW-DF2": -1.21, "PBE0-D3(BJ)": -1.34}, "a typical top over the free gas": {"r²SCAN+rVV10": 1.06, "r²SCAN": 1.27, "rev-vdW-DF2": 1.15, "PBE0-D3(BJ)": 1.16, "note": "It's over 3 bonds. M and X stay bonded at 2 of them. A doubt at one of them: With the gas taken from the path's start, the film relaxes to a form 0.58 eV over its first, so energies over the bare film may be too high by as much, and the barrier off by as much. A doubt at one of them: The path's stretches weren't all joined by saddles' own descents, so it may have a further hump."}, "a typical barrier": {"r²SCAN+rVV10": 1.52, "r²SCAN": 1.52, "rev-vdW-DF2": 1.44, "PBE0-D3(BJ)": 1.52, "note": "It's over 3 bonds. M and X stay bonded at 2 of them. A doubt at one of them: With the gas taken from the path's start, the film relaxes to a form 0.58 eV over its first, so energies over the bare film may be too high by as much, and the barrier off by as much. A doubt at one of them: The path's stretches weren't all joined by saddles' own descents, so it may have a further hump."}, "a typical energy of reaction": {"r²SCAN+rVV10": -0.02, "r²SCAN": 0.19, "rev-vdW-DF2": 0.16, "PBE0-D3(BJ)": 0.08, "note": "It's over 3 bonds. M and X stay bonded at 2 of them. A doubt at one of them: With the gas taken from the path's start, the film relaxes to a form 0.58 eV over its first, so energies over the bare film may be too high by as much, and the barrier off by as much."}}, "methods_agree_on": {"the sign of the lowest energy of reaction": true, "the sign of a typical energy of reaction": false, "the order of the bonds' tops": false, "the order of their energies of reaction": true}, "bonds": [{"cell": 1, "atoms_M_and_X": [88, 38], "chosen_for": "being typical", "outcome": "The path has one saddle. The molecule rests on another atom than M, and the barrier includes its move from there, where it may split more easily. The products' lowest form is 0.45 eV under the path's own end. M and X stay bonded in the products.", "over_the_free_gas_and_the_bare_film_eV": {"before the top": {"r²SCAN+rVV10": 0.1, "r²SCAN": 0.32, "rev-vdW-DF2": 0.36, "PBE0-D3(BJ)": 0.23}, "top": {"r²SCAN+rVV10": 0.97, "r²SCAN": 1.19, "rev-vdW-DF2": 1.11, "PBE0-D3(BJ)": 1.07}, "products": {"r²SCAN+rVV10": -0.03, "r²SCAN": 0.19, "rev-vdW-DF2": 0.14, "PBE0-D3(BJ)": 0.08}}, "barrier_eV": {"r²SCAN+rVV10": 0.87, "r²SCAN": 0.87, "rev-vdW-DF2": 0.75, "PBE0-D3(BJ)": 0.84}, "r²SCAN+rVV10": {"zero-point_energies_to_add_eV": {"before the top": 0.07, "top": 0.0, "products": 0.15}, "top's_imaginary_wavenumber_with_the_rest_of_the_film_held_per_cm": 588, "bare_film": {"M's_neighbours_Å": "O 1.58, O 1.64, O 1.65, O 1.67", "X's_neighbours_Å": "Si 1.58, Na 2.25, Na 2.29, Na 2.36", "angles_at_X_from_M_degrees": [92, 108, 132], "distances_Å": {"M–X": 1.58}, "Bader_charges": {"M": 3.23, "X": -1.62}, "gap_at_Γ_eV": {"r²SCAN+rVV10": 4.21, "PBE0-D3(BJ)": 6.2}}, "before the top": {"distances_Å": {"M–X": 1.58, "M–Y": 3.41, "Y–H": 0.97, "X–H": 2.78}, "Bader_charges": {"M": 3.24, "X": -1.62, "Y": -1.32, "H": 0.58}, "Y's_neighbours_Å": "H 0.97, H 1.10, Na 2.33, Na 2.45, Na 2.52", "other_bonds_changed": {"made": {"Na–O": 1, "Na–O(Y)": 3}, "parted": {"Na–O": 5}}, "gap_at_Γ_eV": {"r²SCAN+rVV10": 4.24, "PBE0-D3(BJ)": 6.23}}, "top": {"distances_Å": {"M–X": 1.68, "M–Y": 2.06, "Y–H": 1.24, "X–H": 1.15}, "Bader_charges": {"M": 3.23, "X": -1.52, "Y": -1.42, "H": 0.61}, "other_bonds_changed": {"made": {"Na–O": 1, "Na–O(Y)": 1}, "parted": {"Na–O": 1}}, "gap_at_Γ_eV": {"r²SCAN+rVV10": 4.12, "PBE0-D3(BJ)": 6.11}}, "products": {"distances_Å": {"M–X": 1.78, "M–Y": 1.75, "Y–H": 3.21, "X–H": 0.97}, "Bader_charges": {"M": 3.25, "X": -1.46, "Y": -1.46, "H": 0.62}, "Y's_neighbours_Å": "H 0.97, Si 1.75, Na 2.29, Na 2.51", "other_bonds_changed": {"made": {"Na–O(Y)": 2, "Na–O": 1}}, "gap_at_Γ_eV": {"r²SCAN+rVV10": 4.11, "PBE0-D3(BJ)": 6.1}}, "atoms_about_M_at_the_top_Å": "Si(M) 0.00 0.00 0.00; O 0.97 1.08 0.81; O -1.33 0.62 -0.79; O(X) 0.63 -1.49 -0.45; O -0.89 -0.57 1.35; H(H) 1.03 -0.85 -1.31; O(Y) 1.02 0.31 -1.77; H 1.72 1.00 -1.52; Si -1.16 0.36 2.67; Si -1.49 1.94 -1.75; Na -0.06 -2.72 1.29; O -0.25 2.98 -1.48; O 2.53 2.19 -1.04; Na -0.06 -3.24 -1.70; Na 3.09 -1.09 -1.71; O -1.76 -3.28 -0.22; Na 1.58 2.94 -2.98; O 1.16 1.01 -4.47", "rates": {"25 °C": {"log10_prefactor_per_s": 13.7, "log10_rate_once_there_per_s": -1.0, "log10_rate_at_1_bar_per_s": -11.4, "its_range_over_the_methods": [-15.1, -11.4], "free_energy_of_reaction_eV": 0.57}, "400 °C": {"log10_prefactor_per_s": 13.2, "log10_rate_once_there_per_s": 6.7, "log10_rate_at_1_bar_per_s": -2.6, "its_range_over_the_methods": [-4.3, -2.6], "free_energy_of_reaction_eV": 1.2}, "900 °C": {"log10_prefactor_per_s": 13.0, "log10_rate_once_there_per_s": 9.3, "log10_rate_at_1_bar_per_s": 0.5, "its_range_over_the_methods": [-0.4, 0.5], "free_energy_of_reaction_eV": 2.01}}}}, {"cell": 1, "atoms_M_and_X": [94, 63], "chosen_for": "being typical", "outcome": "The path has one saddle. The barrier counts from another minimum of the molecule's, which lies 0.08 eV under the path's start. The molecule rests on another atom than M, and the barrier includes its move from there, where it may split more easily. M and X stay bonded in the products.", "over_the_free_gas_and_the_bare_film_eV": {"before the top": {"r²SCAN+rVV10": -0.51, "r²SCAN": -0.3, "rev-vdW-DF2": -0.39, "PBE0-D3(BJ)": -0.42}, "top": {"r²SCAN+rVV10": 1.01, "r²SCAN": 1.23, "rev-vdW-DF2": 1.06, "PBE0-D3(BJ)": 1.14}, "products": {"r²SCAN+rVV10": 0.04, "r²SCAN": 0.25, "rev-vdW-DF2": 0.23, "PBE0-D3(BJ)": 0.15}}, "barrier_eV": {"r²SCAN+rVV10": 1.52, "r²SCAN": 1.53, "rev-vdW-DF2": 1.45, "PBE0-D3(BJ)": 1.56}, "r²SCAN+rVV10": {"zero-point_energies_to_add_eV": {"before the top": 0.1, "top": 0.01, "products": 0.14}, "top's_imaginary_wavenumber_with_the_rest_of_the_film_held_per_cm": 447, "bare_film": {"M's_neighbours_Å": "O 1.56, O 1.65, O 1.66, O 1.69", "X's_neighbours_Å": "Si 1.56, Na 2.26, Na 2.30, Na 2.36", "angles_at_X_from_M_degrees": [112, 113, 144], "distances_Å": {"M–X": 1.56}, "Bader_charges": {"M": 3.22, "X": -1.6}, "gap_at_Γ_eV": {"r²SCAN+rVV10": 4.21, "PBE0-D3(BJ)": 6.2}}, "before the top": {"distances_Å": {"M–X": 1.56, "M–Y": 4.91, "Y–H": 0.98, "X–H": 3.1}, "Bader_charges": {"M": 3.21, "X": -1.6, "Y": -1.37, "H": 0.64}, "Y's_neighbours_Å": "H 0.98, H 1.03, Na 2.27, Na 2.30", "other_bonds_changed": {"made": {"Na–O": 6, "Na–O(Y)": 2}, "parted": {"Na–O": 5, "Na–O(X)": 1}}, "gap_at_Γ_eV": {"r²SCAN+rVV10": 4.22, "PBE0-D3(BJ)": 6.18}}, "top": {"distances_Å": {"M–X": 1.65, "M–Y": 2.26, "Y–H": 1.3, "X–H": 1.1}, "Bader_charges": {"M": 3.21, "X": -1.53, "Y": -1.36, "H": 0.65}, "other_bonds_changed": {"made": {"Na–O(Y)": 2, "Na–O": 3}, "parted": {"Na–O": 2, "Na–O(X)": 1}}, "gap_at_Γ_eV": {"r²SCAN+rVV10": 4.09, "PBE0-D3(BJ)": 6.05}}, "products": {"distances_Å": {"M–X": 1.73, "M–Y": 1.72, "Y–H": 2.31, "X–H": 1.0}, "Bader_charges": {"M": 3.25, "X": -1.47, "Y": -1.42, "H": 0.62}, "Y's_neighbours_Å": "H 0.97, Si 1.72, Na 2.29, Na 2.48", "other_bonds_changed": {"made": {"Na–O": 4, "Na–O(Y)": 2}, "parted": {"Na–O": 4, "Na–O(X)": 1}}, "gap_at_Γ_eV": {"r²SCAN+rVV10": 4.11, "PBE0-D3(BJ)": 6.09}}, "atoms_about_M_at_the_top_Å": "Si(M) 0.00 0.00 0.00; O(X) 0.72 1.47 0.21; O 0.54 -0.66 -1.43; O -1.44 -0.81 0.24; O 0.84 -0.85 1.23; H(H) -0.26 1.96 0.05; O(Y) -1.44 1.69 -0.41; Si -2.16 -1.46 -1.11; H -2.31 1.68 0.03; Si 1.70 -0.06 2.37; Si 0.46 -2.27 -1.86; Na 1.82 2.28 -1.75; O 2.80 0.90 1.72; Na -2.27 1.72 -2.46; Na 1.66 3.16 1.58; Na -1.75 4.00 -0.47; O -0.43 4.60 1.27; O -3.98 2.71 -0.29", "rates": {"25 °C": {"log10_prefactor_per_s": 14.1, "log10_rate_once_there_per_s": -11.7, "log10_rate_at_1_bar_per_s": -12.3, "its_range_over_the_methods": [-16.0, -12.3], "free_energy_of_reaction_eV": 0.63}, "400 °C": {"log10_prefactor_per_s": 13.4, "log10_rate_once_there_per_s": 2.0, "log10_rate_at_1_bar_per_s": -2.9, "its_range_over_the_methods": [-4.6, -2.9], "free_energy_of_reaction_eV": 1.27}, "900 °C": {"log10_prefactor_per_s": 13.2, "log10_rate_once_there_per_s": 6.7, "log10_rate_at_1_bar_per_s": 0.5, "its_range_over_the_methods": [-0.5, 0.5], "free_energy_of_reaction_eV": 2.1}}}, "doubts": ["Some of these results are doubtful; see the notes after them."], "notes_on_the_results": {"doubts": ["With the gas taken from the path's start, the film relaxes to a form 0.58 eV over its first, so energies over the bare film may be too high by as much, and the barrier off by as much."]}}, {"cell": 1, "atoms_M_and_X": [101, 28], "chosen_for": "low products", "outcome": "The path has one saddle. The barrier counts from another minimum of the molecule's, which lies 0.55 eV under the path's start. The molecule rests on another atom than M, and the barrier includes its move from there, where it may split more easily. With the rest of the film held, the reacting atoms have no unstable vibration at the top, so their softest stands in for it, and any rate is rougher. The products' lowest form is 0.95 eV under the path's own end.", "over_the_free_gas_and_the_bare_film_eV": {"before the top": {"r²SCAN+rVV10": -0.22, "r²SCAN": 0.01, "rev-vdW-DF2": 0.04, "PBE0-D3(BJ)": -0.1}, "top": {"r²SCAN+rVV10": 0.62, "r²SCAN": 0.84, "rev-vdW-DF2": 0.72, "PBE0-D3(BJ)": 0.68}, "products": {"r²SCAN+rVV10": -1.45, "r²SCAN": -1.24, "rev-vdW-DF2": -1.21, "PBE0-D3(BJ)": -1.34}}, "barrier_eV": {"r²SCAN+rVV10": 0.83, "r²SCAN": 0.83, "rev-vdW-DF2": 0.68, "PBE0-D3(BJ)": 0.78}, "r²SCAN+rVV10": {"zero-point_energies_to_add_eV": {"before the top": 0.14, "top": 0.03, "products": 0.12}, "bare_film": {"M's_neighbours_Å": "O 1.57, O 1.66, O 1.67, O 1.67", "X's_neighbours_Å": "Si 1.67, Si 1.74, Na 2.26", "angles_at_X_from_M_degrees": [92, 150], "distances_Å": {"M–X": 1.67}, "Bader_charges": {"M": 3.2, "X": -1.66}, "gap_at_Γ_eV": {"r²SCAN+rVV10": 4.21, "PBE0-D3(BJ)": 6.2}}, "before the top": {"distances_Å": {"M–X": 1.67, "M–Y": 3.19, "Y–H": 0.98, "X–H": 2.53}, "Bader_charges": {"M": 3.2, "X": -1.66, "Y": -1.34, "H": 0.63}, "Y's_neighbours_Å": "H 0.98, H 0.98, Na 2.21, Na 2.27", "other_bonds_changed": {"made": {"Na–O(Y)": 2, "Na–O": 1}, "parted": {"Na–O": 1}}, "gap_at_Γ_eV": {"r²SCAN+rVV10": 4.22, "PBE0-D3(BJ)": 6.2}}, "top": {"distances_Å": {"M–X": 2.23, "M–Y": 1.71, "Y–H": 0.99, "X–H": 1.72}, "Bader_charges": {"M": 3.21, "X": -1.6, "Y": -1.47, "H": 0.66}, "other_bonds_changed": {"made": {"Na–O": 3, "Na–O(Y)": 1}, "parted": {"Na–O": 3, "O(Y)–H": 1}}, "gap_at_Γ_eV": {"r²SCAN+rVV10": 3.45, "PBE0-D3(BJ)": 5.41}}, "products": {"distances_Å": {"M–X": 3.81, "M–Y": 1.66, "Y–H": 3.8, "X–H": 1.0}, "Bader_charges": {"M": 3.22, "X": -1.53, "Y": -1.49, "H": 0.66}, "Y's_neighbours_Å": "H 0.97, Si 1.66, Na 2.40, Na 2.41", "other_bonds_changed": {"made": {"Na–O(Y)": 2, "Na–O": 6, "Na–O(X)": 2}, "parted": {"Na–O": 9, "Na–O(X)": 1}}, "gap_at_Γ_eV": {"r²SCAN+rVV10": 4.15, "PBE0-D3(BJ)": 6.11}}, "atoms_about_M_at_the_top_Å": "Si(M) 0.00 0.00 0.00; O -1.22 1.03 -0.04; O 0.15 -0.27 1.64; O -0.45 -1.35 -0.90; O(Y) 1.24 0.98 -0.66; H(H) 2.05 0.42 -0.54; O(X) 1.92 -1.12 0.22; H 1.29 2.26 -0.61; Si 1.79 -0.82 1.83; Na 1.08 2.07 1.63; Na -1.78 0.59 2.26; O 2.53 0.50 2.36; Na 0.22 -3.10 1.63; O 1.33 3.36 -0.44; O 1.13 0.94 -3.44; O 1.78 -2.09 2.77; O 1.24 -3.45 -1.38; Na 3.78 -1.56 -0.79; O 3.29 -0.53 -2.94; Na 4.39 0.71 1.25; O 4.62 0.83 -1.08; O 4.58 -1.60 1.39", "rates": {"25 °C": {"log10_prefactor_per_s": 14.2, "log10_rate_once_there_per_s": 0.1, "log10_rate_at_1_bar_per_s": -6.1, "its_range_over_the_methods": [-9.8, -6.1], "free_energy_of_reaction_eV": -0.87}, "400 °C": {"log10_prefactor_per_s": 13.2, "log10_rate_once_there_per_s": 7.0, "log10_rate_at_1_bar_per_s": -0.5, "its_range_over_the_methods": [-2.1, -0.5], "free_energy_of_reaction_eV": -0.22}, "900 °C": {"log10_prefactor_per_s": 12.9, "log10_rate_once_there_per_s": 9.3, "log10_rate_at_1_bar_per_s": 1.6, "its_range_over_the_methods": [0.6, 1.6], "free_energy_of_reaction_eV": 0.6}}}}, {"cell": 2, "atoms_M_and_X": [93, 37], "chosen_for": "a low top", "outcome": "The path has one saddle. The barrier counts from another minimum of the molecule's, which lies 0.65 eV under the path's start. That minimum was found close by in another search, which may not be among these runs. The molecule rests on another atom than M, and the barrier includes its move from there, where it may split more easily. M and X stay bonded in the products.", "over_the_free_gas_and_the_bare_film_eV": {"before the top": {"r²SCAN+rVV10": -1.32, "r²SCAN": -1.14, "rev-vdW-DF2": -1.12, "PBE0-D3(BJ)": -1.26}, "top": {"r²SCAN+rVV10": 0.0, "r²SCAN": 0.19, "rev-vdW-DF2": 0.16, "PBE0-D3(BJ)": 0.08}, "products": {"r²SCAN+rVV10": -0.38, "r²SCAN": -0.19, "rev-vdW-DF2": -0.23, "PBE0-D3(BJ)": -0.31}}, "barrier_eV": {"r²SCAN+rVV10": 1.32, "r²SCAN": 1.33, "rev-vdW-DF2": 1.29, "PBE0-D3(BJ)": 1.35}, "r²SCAN+rVV10": {"zero-point_energies_to_add_eV": {"before the top": 0.12, "top": 0.06, "products": 0.14}, "top's_imaginary_wavenumber_with_the_rest_of_the_film_held_per_cm": 174, "bare_film": {"M's_neighbours_Å": "O 1.57, O 1.63, O 1.64, O 1.65", "X's_neighbours_Å": "Si 1.57, Na 2.25, Na 2.28, Na 2.40", "angles_at_X_from_M_degrees": [119, 119, 120], "distances_Å": {"M–X": 1.57}, "Bader_charges": {"M": 3.24, "X": -1.62}, "gap_at_Γ_eV": {"r²SCAN+rVV10": 4.05, "PBE0-D3(BJ)": 6.0}}, "before the top": {"distances_Å": {"M–X": 1.56, "M–Y": 3.79, "Y–H": 1.0, "X–H": 4.37}, "Bader_charges": {"M": 3.24, "X": -1.61, "Y": -1.36, "H": 0.62}, "Y's_neighbours_Å": "H 1.00, H 1.01, Na 2.32, Na 2.42, Na 2.51", "other_bonds_changed": {"made": {"Na–O(Y)": 3}}, "gap_at_Γ_eV": {"r²SCAN+rVV10": 4.03, "PBE0-D3(BJ)": 5.99}}, "top": {"distances_Å": {"M–X": 1.64, "M–Y": 2.33, "Y–H": 1.56, "X–H": 1.03}, "Bader_charges": {"M": 3.25, "X": -1.52, "Y": -1.37, "H": 0.65}, "other_bonds_changed": {"made": {"Na–O(Y)": 2, "Na–O": 1}, "parted": {"Na–O": 2, "Na–O(X)": 1}}, "gap_at_Γ_eV": {"r²SCAN+rVV10": 3.96, "PBE0-D3(BJ)": 5.93}}, "products": {"distances_Å": {"M–X": 1.67, "M–Y": 1.81, "Y–H": 2.16, "X–H": 0.99}, "Bader_charges": {"M": 3.27, "X": -1.49, "Y": -1.47, "H": 0.63}, "Y's_neighbours_Å": "H 0.98, Si 1.81, Na 2.30, Na 2.45", "other_bonds_changed": {"made": {"Na–O(Y)": 2, "Na–O": 1}, "parted": {"Na–O(X)": 1, "Na–O": 1}}, "gap_at_Γ_eV": {"r²SCAN+rVV10": 4.05, "PBE0-D3(BJ)": 6.03}}, "atoms_about_M_at_the_top_Å": "Si(M) 0.00 0.00 0.00; O -0.41 -1.52 -0.37; O -0.98 0.55 1.17; O(X) 0.51 1.07 -1.14; O 1.42 -0.27 0.81; H(H) -0.37 1.03 -1.69; O(Y) -1.78 0.41 -1.45; H -1.81 -0.46 -1.88; Si -1.11 2.02 1.88; Na -0.10 3.42 -0.85; Na 2.58 1.73 -1.79; Na -3.39 1.66 -0.51; Na -1.97 1.00 -3.69; O -0.99 2.96 -3.19; O 1.16 1.63 -4.17; Si 0.55 3.09 -3.62", "rates": {"25 °C": {"log10_prefactor_per_s": 13.6, "log10_rate_once_there_per_s": -8.7, "log10_rate_at_1_bar_per_s": -8.7, "its_range_over_the_methods": [-9.2, -8.2], "free_energy_of_reaction_eV": 0.22}, "400 °C": {"log10_prefactor_per_s": 13.3, "log10_rate_once_there_per_s": 3.4, "log10_rate_at_1_bar_per_s": 3.4, "its_range_over_the_methods": [2.8, 3.4], "free_energy_of_reaction_eV": 0.87}, "900 °C": {"log10_prefactor_per_s": 13.2, "log10_rate_once_there_per_s": 7.6, "log10_rate_at_1_bar_per_s": 4.7, "its_range_over_the_methods": [3.8, 4.7], "free_energy_of_reaction_eV": 1.7}}}}, {"cell": 2, "atoms_M_and_X": [94, 30], "chosen_for": "being typical", "outcome": "The path has 2 saddles. The molecule rests on another atom than M, and the barrier includes its move from there, where it may split more easily. With the rest of the film held, the reacting atoms have no unstable vibration at the top, so their softest stands in for it, and any rate is rougher.", "over_the_free_gas_and_the_bare_film_eV": {"before the top": {"r²SCAN+rVV10": -0.97, "r²SCAN": -0.78, "rev-vdW-DF2": -0.83, "PBE0-D3(BJ)": -0.89}, "top": {"r²SCAN+rVV10": 1.18, "r²SCAN": 1.38, "rev-vdW-DF2": 1.28, "PBE0-D3(BJ)": 1.28}, "products": {"r²SCAN+rVV10": -0.08, "r²SCAN": 0.11, "rev-vdW-DF2": 0.12, "PBE0-D3(BJ)": -0.01}}, "barrier_eV": {"r²SCAN+rVV10": 2.15, "r²SCAN": 2.17, "rev-vdW-DF2": 2.11, "PBE0-D3(BJ)": 2.17}, "r²SCAN+rVV10": {"zero-point_energies_to_add_eV": {"before the top": 0.12, "top": 0.09, "products": 0.06}, "each_step's_start,_saddle_and_end_over_the_path's_start,_at_the_search's_settings,_eV": [[0.0, 2.04, 1.92], [2.14, 2.14, 0.85]], "bare_film": {"M's_neighbours_Å": "O 1.61, O 1.61, O 1.62, O 1.63", "X's_neighbours_Å": "Si 1.63, Si 1.65, Na 2.36", "angles_at_X_from_M_degrees": [117, 122], "distances_Å": {"M–X": 1.63}, "Bader_charges": {"M": 3.26, "X": -1.66}, "gap_at_Γ_eV": {"r²SCAN+rVV10": 4.05, "PBE0-D3(BJ)": 6.0}}, "before the top": {"distances_Å": {"M–X": 1.63, "M–Y": 3.76, "Y–H": 0.98, "X–H": 4.22}, "Bader_charges": {"M": 3.26, "X": -1.65, "Y": -1.31, "H": 0.65}, "Y's_neighbours_Å": "H 0.97, H 0.98, Na 2.31, Na 2.44", "other_bonds_changed": {"made": {"Na–O": 7, "Na–O(Y)": 2}, "parted": {"Na–O": 7, "Na–O(X)": 1}}, "gap_at_Γ_eV": {"r²SCAN+rVV10": 4.06, "PBE0-D3(BJ)": 6.03}}, "top": {"distances_Å": {"M–X": 2.0, "M–Y": 1.73, "Y–H": 2.38, "X–H": 0.99}, "Bader_charges": {"M": 3.25, "X": -1.52, "Y": -1.46, "H": 0.67}, "other_bonds_changed": {"made": {"Na–O": 7, "Na–O(Y)": 1}, "parted": {"Na–O(X)": 1, "Na–O": 4}}, "gap_at_Γ_eV": {"r²SCAN+rVV10": 3.88, "PBE0-D3(BJ)": 5.85}}, "products": {"distances_Å": {"M–X": 3.59, "M–Y": 1.78, "Y–H": 3.22, "X–H": 1.04}, "Bader_charges": {"M": 3.28, "X": -1.56, "Y": -1.42, "H": 0.68}, "Y's_neighbours_Å": "H 0.97, Si 1.78, Na 2.19", "other_bonds_changed": {"made": {"Na–O": 10, "Na–O(Y)": 1, "Na–O(X)": 1, "O–Si(M)": 1}, "parted": {"Na–O": 5, "Na–O(X)": 1}}, "gap_at_Γ_eV": {"r²SCAN+rVV10": 3.72, "PBE0-D3(BJ)": 5.69}}, "atoms_about_M_at_the_top_Å": "Si(M) 0.00 0.00 0.00; O -0.64 1.52 0.05; O -0.87 -0.68 1.24; O 1.46 -0.18 0.79; O(Y) 0.77 0.13 -1.54; O(X) -1.45 -0.56 -1.25; H 1.72 -0.09 -1.55; H(H) -1.57 0.12 -1.96; O 0.04 -2.54 -0.41; Si -0.96 -2.17 -1.55; Na 0.11 2.26 -2.24; O -0.40 -2.37 -3.05; O -1.97 1.69 -3.07; O -2.46 -2.87 -1.47", "rates": {"25 °C": {"log10_prefactor_per_s": 12.8, "log10_rate_once_there_per_s": -23.6, "log10_rate_at_1_bar_per_s": -23.6, "its_range_over_the_methods": [-23.9, -22.8], "free_energy_of_reaction_eV": 0.44}, "400 °C": {"log10_prefactor_per_s": 12.5, "log10_rate_once_there_per_s": -3.6, "log10_rate_at_1_bar_per_s": -5.0, "its_range_over_the_methods": [-6.4, -5.0], "free_energy_of_reaction_eV": 1.06}, "900 °C": {"log10_prefactor_per_s": 12.4, "log10_rate_once_there_per_s": 3.2, "log10_rate_at_1_bar_per_s": -0.8, "its_range_over_the_methods": [-1.6, -0.8], "free_energy_of_reaction_eV": 1.85}}}, "doubts": ["Some of these results are doubtful; see the notes after them."], "notes_on_the_results": {"doubts": ["The path's stretches weren't all joined by saddles' own descents, so it may have a further hump."]}}, {"cell": 3, "atoms_M_and_X": [94, 62], "chosen_for": "a low top", "outcome": "The path has one saddle. The molecule rests on another atom than M, and the barrier includes its move from there, where it may split more easily. The products' lowest form is 0.26 eV under the path's own end. M and X stay bonded in the products.", "over_the_free_gas_and_the_bare_film_eV": {"before the top": {"r²SCAN+rVV10": -0.77, "r²SCAN": -0.55, "rev-vdW-DF2": -0.53, "PBE0-D3(BJ)": -0.64}, "top": {"r²SCAN+rVV10": -0.06, "r²SCAN": 0.16, "rev-vdW-DF2": 0.13, "PBE0-D3(BJ)": 0.08}, "products": {"r²SCAN+rVV10": -0.86, "r²SCAN": -0.62, "rev-vdW-DF2": -0.71, "PBE0-D3(BJ)": -0.76}}, "barrier_eV": {"r²SCAN+rVV10": 0.71, "r²SCAN": 0.71, "rev-vdW-DF2": 0.66, "PBE0-D3(BJ)": 0.72}, "r²SCAN+rVV10": {"zero-point_energies_to_add_eV": {"before the top": 0.12, "top": 0.01, "products": 0.14}, "top's_imaginary_wavenumber_with_the_rest_of_the_film_held_per_cm": 899, "bare_film": {"M's_neighbours_Å": "O 1.57, O 1.64, O 1.66, O 1.68", "X's_neighbours_Å": "Si 1.57, Na 2.27, Na 2.32, Na 2.49", "angles_at_X_from_M_degrees": [92, 100, 147], "distances_Å": {"M–X": 1.57}, "Bader_charges": {"M": 3.22, "X": -1.61}, "gap_at_Γ_eV": {"r²SCAN+rVV10": 3.9, "PBE0-D3(BJ)": 5.85}}, "before the top": {"distances_Å": {"M–X": 1.57, "M–Y": 2.67, "Y–H": 0.98, "X–H": 2.4}, "Bader_charges": {"M": 3.22, "X": -1.6, "Y": -1.33, "H": 0.64}, "Y's_neighbours_Å": "H 0.98, H 1.00, Na 2.30", "other_bonds_changed": {"made": {"Na–O(Y)": 1, "Na–O": 1}}, "gap_at_Γ_eV": {"r²SCAN+rVV10": 3.96, "PBE0-D3(BJ)": 5.92}}, "top": {"distances_Å": {"M–X": 1.66, "M–Y": 2.02, "Y–H": 1.25, "X–H": 1.2}, "Bader_charges": {"M": 3.23, "X": -1.53, "Y": -1.37, "H": 0.61}, "other_bonds_changed": {"made": {"Na–O(Y)": 1, "Na–O": 1}}, "gap_at_Γ_eV": {"r²SCAN+rVV10": 3.96, "PBE0-D3(BJ)": 5.92}}, "products": {"distances_Å": {"M–X": 1.72, "M–Y": 1.7, "Y–H": 3.31, "X–H": 0.97}, "Bader_charges": {"M": 3.24, "X": -1.47, "Y": -1.47, "H": 0.63}, "Y's_neighbours_Å": "H 0.98, Si 1.70, Na 2.47, Na 2.64", "other_bonds_changed": {"made": {"Na–O(Y)": 1, "Na–O": 5}, "parted": {"Na–O": 4, "Na–O(X)": 1}}, "gap_at_Γ_eV": {"r²SCAN+rVV10": 3.97, "PBE0-D3(BJ)": 5.93}}, "atoms_about_M_at_the_top_Å": "Si(M) 0.00 0.00 0.00; O -0.93 0.98 -0.94; O(X) 0.00 -0.19 1.65; O 1.46 -0.45 -0.68; O -0.86 -1.49 -0.34; H(H) 0.48 0.91 1.60; O(Y) 0.87 1.68 0.70; H 0.40 2.54 0.78; Na 2.40 -0.58 1.71; Na 0.75 2.72 -1.42; Na -0.50 -2.63 1.73; Na -0.94 0.35 3.76; O -0.33 4.20 -0.16; O -0.20 2.54 3.57; Na 1.88 1.16 4.16", "rates": {"25 °C": {"log10_prefactor_per_s": 14.6, "log10_rate_once_there_per_s": 2.7, "log10_rate_at_1_bar_per_s": 2.7, "its_range_over_the_methods": [2.1, 2.7], "free_energy_of_reaction_eV": -0.26}, "400 °C": {"log10_prefactor_per_s": 13.7, "log10_rate_once_there_per_s": 8.4, "log10_rate_at_1_bar_per_s": 5.2, "its_range_over_the_methods": [3.5, 5.2], "free_energy_of_reaction_eV": 0.39}, "900 °C": {"log10_prefactor_per_s": 13.4, "log10_rate_once_there_per_s": 10.3, "log10_rate_at_1_bar_per_s": 5.1, "its_range_over_the_methods": [4.2, 5.1], "free_energy_of_reaction_eV": 1.21}}}}], "run_times": ["r²SCAN+rVV10 relaxation of the film alone, in VASP, 3 runs (108 atoms): 309 to 1,136 s each on 16 vCPUs (AMD EPYC, Intel Xeon).", "a search for the reaction's paths with the learned potential PET-MAD and D3(BJ), 3 runs (111 atoms): 2,860 to 3,667 s each on 32 vCPUs (AMD EPYC).", "r²SCAN+rVV10 search for the saddle and its two sides, in VASP, with the learned potential PET-MAD choosing the steps, 6 runs (111 atoms): 2,017 to 6,318 s each on 16 vCPUs (AMD EPYC, Intel Xeon).", "r²SCAN+rVV10 relaxation of the products, in VASP, with the learned potential PET-MAD choosing the steps, 6 runs (111 atoms): 371 to 798 s each on 16 vCPUs (AMD EPYC, Intel Xeon).", "single points in r²SCAN+rVV10, then rev-vdW-DF2, then r²SCAN, then PBE0-D3(BJ), in VASP, 22 runs (3 to 111 atoms): 158 to 1,899 s each on 16 vCPUs (AMD EPYC, Intel Xeon).", "r²SCAN+rVV10 vibrations of the reacting atoms, by finite differences, in VASP, 24 runs (108 to 111 atoms): 679 to 2,976 s each on 16 vCPUs (AMD EPYC, Intel Xeon).", "r²SCAN+rVV10 single points with no spin, opposed spins and as a triplet, in VASP, 12 runs (111 atoms): 903 to 7,220 s each on 16 vCPUs (AMD EPYC, Intel Xeon).", "r²SCAN+rVV10 relaxation of the film once the gas is taken out, in VASP, with the learned potential PET-MAD choosing the steps, 6 runs (108 atoms): 765 to 1,153 s each on 16 vCPUs (AMD EPYC).", "r²SCAN+rVV10 relaxation and vibrations of the free gas, in VASP (3 atoms): 507 s on 16 vCPUs (Intel Xeon)."]}